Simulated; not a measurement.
{"formula": "Ba2Y2Ge4O13", "space_group": "C2/c", "property": "spin–orbit splittings at the band edges", "method": {"name": "r²SCAN with spin–orbit coupling", "program": "dft", "known_error": "In our tests on 11 semiconductors with no atom heavier than tellurium, r²SCAN's split-off energies were typically 5% under the measured ones (in Carrier and Wei, arXiv:cond-mat/0403409), while its gaps are usually too narrow, and its spin splittings have had only one test against measurement (Sakano et al., arXiv:1205.3005)."}, "notes": ["The bands, and so the gap, were made self-consistent with spin–orbit coupling, with no atom moved.", "The crystal has an inversion, which with time reversal keeps every level twofold, so no band's spins are split.", "The remaining notes are on the crystal's structure and ground state.", "The gap in r²SCAN is typically 20 to 30% too narrow, by our tests."], "values": {"r²SCAN_gap_without_the_coupling_eV": 4.39, "r²SCAN_gap_with_the_coupling_eV": 4.39, "valence_top_at": "Γ", "conduction_bottom_at": "Γ", "valence_spin_splitting_meV": 0, "valence_spin_splitting_coefficient_α_eV_Å": 0, "conduction_spin_splitting_meV": 0, "conduction_spin_splitting_coefficient_α_eV_Å": 0}, "structure": {"cell": {"a": 12.972, "b": 5.357, "c": 17.991, "beta": 105.04}, "sites": [["Ba", "8f", 0.1566, 0.0043, 0.3327], ["Y", "8f", 0.1127, 0.0099, 0.0858], ["Ge", "8f", 0.0656, 0.4572, 0.6822], ["Ge", "8f", 0.1226, 0.4688, 0.4638], ["O", "4e", 0, 0.6643, 0.25], ["O", "8f", 0.0203, 0.3313, 0.9045], ["O", "8f", 0.0673, 0.1696, 0.4677], ["O", "8f", 0.0749, 0.2236, 0.1876], ["O", "8f", 0.1623, 0.3902, 0.0531], ["O", "8f", 0.1738, 0.2607, 0.6932], ["O", "8f", 0.213, 0.4435, 0.4075]], "relaxed_in": "r²SCAN", "starting_structure": "a guess, made by putting other elements into another crystal's structure, and relaxing or resizing it with learned potentials"}, "ground_state": {"method": "r²SCAN", "program": "dft", "energy_above_hull_meV_per_atom": 0, "magnetic_order": "none"}, "notes_on_the_results": {"notes": ["Without the coupling, neither edge is a threefold level that lies clear of the other bands, so no split-off energy is given."]}, "run_times": {"this_property": ["r²SCAN+SOC single point with band energies (42 atoms, 15 k-points, with a search for the band edges over many further k-points): 49 s on 16 vCPUs (AMD EPYC)."]}}